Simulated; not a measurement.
{"title": "Self-diffusion of W in WC, by W vacancies", "series": ["Guests in WC, on the W site"], "method": "Plane-wave PAW DFT in our DFT code, in a neutral periodic cell of the ideal crystal, of fixed size, at 0 K, with no zero-point energy or spin–orbit coupling. The learned potential PET-OMat-S 1.0 proposed starting structures, and gives none of the values. r²SCAN relaxed them with quicker settings: a 2×2×2 k-mesh, a smearing of 0.2 eV, coarser grids, larger cores for a host's late metals, and plane waves that fade out around 390 eV. r²SCAN's energies are single points at those structures, on a 6×6×6 mesh (interpolated from a coarser one) with that cutoff at 390 eV and a search for lower electronic and magnetic states, and are extrapolated from a smearing of 0.1 eV to none. PBEsol, RPBE and optB86b-vdW gave single points on the coarse mesh, with spin only where r²SCAN has moments and with those structures stretched to each one's own lattice, and take r²SCAN's correction for the mesh. HSE06 did likewise at r²SCAN's lattice, for r²SCAN's lowest form and highest saddle alone, though a hybrid on so coarse a mesh is unreliable in a conductor.", "search": "The potential found 20 forms and tried 75 paths between them. r²SCAN then made 20 relaxations, screened the saddles that could matter by single points, and made 11 climbing-image elastic bands, from bent starts. No saddle's vibrations were calculated. The search allows one vacancy, within 5.2 Å of the guest, and at most one host atom on a wrong site, so it leaves out clusters of vacancies. This is diffusion through the perfect lattice, while in a real film grain boundaries are often much faster.", "definitions": "The guest is one marked atom of the host's. The migration barrier is the highest saddle of the lowest path found on which the guest can travel without end, over the defect's lowest form. The activation energy also has the cost of making the vacancy. A removed host atom goes to a reservoir at either of two limits. Each is where the host meets that pure element (body-centred cubic W; diamond) or, if that comes first, where the other element's vacancies cost nothing. Each method has its own limits, which are named as in r²SCAN. These are outer bounds, which ignore antisites, the host's other compounds and any that the guest would form. A relaxation volume is by how much the defect would swell the crystal at a fixed shape (which the bulk modulus also assumes), and directions are on the conventional cell's three axes.", "known_errors": "Against measurements, the main method's activation energies with equilibrium vacancies, taken at a pure element's chemical potential or midway between the two and not at these records' narrower limits, were 51% off on average (2.25 eV, and at worst 101% too high, for Mo in MoSi₂) for 10 cases in TiC, ZrC, NbC, NiAl, MoSi₂, TiSi₂, CoSi₂ and TiN, and 9 were too high. That misses our mark for the values. The other functionals erred alike. The cell's size and the search's limits explain a part. The rest, which wasn't tested, is probably that real samples are off stoichiometry, and diffuse by clusters of defects or along boundaries. So diffusion in a real film may be many decades faster. The barrier wasn't checked apart from the other terms. In tests, a final mesh 1.6 times as dense moved 9 barriers by 0.01 eV on average (0.4% of their size, and 0.03 eV at most), and 21 vacancies' formation energies by 0.03 eV on average (1.4% of their size, and 0.13 eV at most). Cells of twice the size moved 14 barriers by 0.09 eV on average (3.0% of their size, and 0.39 eV at most), and 12 vacancies' formation energies by 0.07 eV on average (2.3% of their size, and 0.29 eV at most). VASP in our DFT code's place moved 7 barriers by 0.01 eV on average (0.3% of their size, and 0.02 eV at most), and 4 vacancies' formation energies by 0.01 eV on average (0.3% of their size, and 0.02 eV at most). The search can miss a lower path or form. Of 53 routes that a test searched again, twice as hard and with other potentials, 4 ended with a saddle or a resting form over 0.1 eV lower, and 2 with one that much higher, by up to 23% of the barrier. ", "host": {"name": "WC", "structure": "WC type", "space_group": "P-6m2 (187)", "r²SCAN lattice constants, Å": [2.913, 2.913, 2.836], "r²SCAN bulk modulus, GPa": 404, "supercell": "128 sites, at least 11.34 Å from their images", "formation energy, eV per atom": {"r²SCAN": -0.23, "PBEsol": -0.25, "RPBE": -0.2, "optB86b-vdW": -0.25}, "r²SCAN mean Bader charges, e": {"W": 1.49, "C": -1.49}, "r²SCAN chemical potentials, in eV from the pure elements'": {"W-rich": {"W": 0.0, "C": -0.46}, "C-rich": {"W": -0.46, "C": 0.0}}}, "values": {"migration barrier, eV": {"r²SCAN": 4.02, "PBEsol": 4.06, "RPBE": 3.86, "optB86b-vdW": 3.96, "HSE06": 4.23}, "vacancy's formation energy, eV": {"against pure W": {"r²SCAN": 6.5, "PBEsol": 6.75, "RPBE": 6.06, "optB86b-vdW": 6.54}, "W-rich": {"r²SCAN": 6.5, "PBEsol": 6.75, "RPBE": 6.06, "optB86b-vdW": 6.54}, "C-rich": {"r²SCAN": 6.04, "PBEsol": 6.26, "RPBE": 5.66, "optB86b-vdW": 6.05}}, "activation energy with equilibrium vacancies, eV": {"W-rich": {"r²SCAN": 10.52, "PBEsol": 10.81, "RPBE": 9.92, "optB86b-vdW": 10.5}, "C-rich": {"r²SCAN": 10.06, "PBEsol": 10.32, "RPBE": 9.52, "optB86b-vdW": 10.01}}, "directions": "That barrier is for travel in all three dimensions.", "agreement": "r²SCAN, PBEsol, RPBE and optB86b-vdW put the migration barrier from 3.86 to 4.06 eV, a spread of 5% of r²SCAN's value."}, "rates": {"about": "Each is log₁₀ of a rate in s⁻¹, as ν exp(−E/kT) with that functional's energy. ν is 3.6 THz, the frequency in a sine-shaped well of the limiting hop's r²SCAN height, length and mass. That leaves out the entropy and the number of equivalent hops, which can add two or more decades, and an error of 0.1 eV is 0.75 decades at 400 °C.", "one vacancy's passages over the highest saddle": {"100 °C": {"r²SCAN": -41.7, "PBEsol": -42.3, "RPBE": -39.6, "optB86b-vdW": -41.0}, "400 °C": {"r²SCAN": -17.5, "PBEsol": -17.8, "RPBE": -16.3, "optB86b-vdW": -17.1}, "800 °C": {"r²SCAN": -6.3, "PBEsol": -6.5, "RPBE": -5.6, "optB86b-vdW": -6.1}}}, "the lowest form, in r²SCAN": {"form": "The guest is on a site of W, 0.04 Å from its centre. Empty site: W (2.9 Å from the guest).", "guest's nearest atoms' distances, Å": {"C": [2.17, 2.17, 2.2, 2.2, 2.21, 2.21]}, "guest's Bader charge, e": 1.59, "guest's Bader volume, Å³": 11.6, "guest's moment, μB": 0.0, "relaxation volume, Å³": -2.3, "atoms around the guest (x y z from it, Å)": "C 1.34 -0.86 -1.47; C 1.34 -0.86 1.47; C -1.48 -0.81 -1.41; C -1.48 -0.81 1.41; C -0.02 1.71 1.41; C -0.02 1.71 -1.41; W -0.03 0.02 2.83; W -0.03 0.02 -2.83; W 1.42 -2.46 0.00; W -1.48 -2.49 0.00; W 1.47 2.54 0.00; W -2.94 0.03 0.00; W -1.48 2.55 0.00"}, "the highest saddle, in r²SCAN": {"on a hop in which": "the guest moves 2.86 Å", "guest's nearest atoms' distances, Å": {"C": [1.96, 1.96, 2.45, 2.45, 2.46, 2.47], "W": [2.47]}, "guest's Bader charge, e": 1.7, "guest's Bader volume, Å³": 12.8, "guest's moment, μB": 0.0, "relaxation volume, Å³": 0.4, "atoms around the guest (x y z from it, Å)": "C 0.01 -1.25 1.51; C 0.01 -1.25 -1.51; C -1.38 1.45 1.41; C -1.38 1.45 -1.41; C 1.41 1.45 1.41; C 1.41 1.45 -1.41; W 0.02 2.47 0.00; W 0.01 -2.84 0.00; W -1.45 -0.29 2.77; W -1.45 -0.29 -2.77; W 1.48 -0.29 2.77; W 1.48 -0.29 -2.77"}, "path": {"about": "Energies here are r²SCAN's with the quicker settings, over form A, which is the lowest with the final ones. These hops can be repeated without end, and each round advances the guest by 2.91 Å along [1 0 0] on average.", "forms": {"A": {"energy, eV": 0.0, "form": "The guest is on a site of W, 0.04 Å from its centre. Empty site: W (2.9 Å from the guest)."}, "B": {"energy, eV": 0.0, "form": "The guest is on a site of W, 0.01 Å from its centre. Empty site: W (4.1 Å from the guest)."}, "C": {"energy, eV": 0.0, "form": "The guest is on a site of W, 0.09 Å from its centre. Empty site: W (2.7 Å from the guest)."}}, "hops": [{"from": "A", "to": "B", "in which": "an atom of W moves 2.65 Å", "top, eV": 3.77}, {"from": "B", "to": "C", "in which": "an atom of W moves 2.86 Å", "top, eV": 4.0}, {"from": "C", "to": "B", "in which": "an atom of W moves 2.86 Å", "top, eV": 4.0}, {"from": "B", "to": "A", "in which": "an atom of W moves 2.65 Å", "top, eV": 3.77}, {"from": "A", "to": "A", "in which": "the guest moves 2.86 Å", "top, eV": 4.0}]}, "run_times": ["r²SCAN relaxation of the perfect supercell, in our DFT code (128 atoms): 47 s on 16 vCPUs (AMD EPYC).", "r²SCAN single points at the full cutoff, on the fine mesh with a search for lower electronic states, and on the coarse mesh, in our DFT code, 8 runs (127 to 128 atoms): 516 to 928 s each on 16 vCPUs (AMD EPYC).", "single points in PBEsol, RPBE, optB86b-vdW, in our DFT code, 3 runs (127 to 128 atoms): 96 to 1,347 s each on 8 vCPUs (AMD EPYC).", "relaxations of a reference crystal or molecule in each functional, in our DFT code, 6 runs (1 to 8 atoms): 4 to 17 s each on 8 vCPUs (AMD EPYC).", "a search for forms and paths with the learned potential PET-OMat-S 1.0, which only proposes structures (127 atoms): 630 s on 8 vCPUs (Intel Xeon).", "a stretch of the search for the lowest path, which is many r²SCAN relaxations and elastic bands, in our DFT code, 4 runs (127 atoms): 52 to 3,111 s each on 16 vCPUs (AMD EPYC).", "single points in HSE06, in our DFT code (127 atoms): 39 s on one H200.", "a search for single sites' forms with the learned potential PET-OMat-S 1.0, which only proposes structures (127 atoms): 351 s on 4 vCPUs (AMD EPYC).", "r²SCAN relaxations of one site, in our DFT code (127 atoms): 47 s on 8 vCPUs (AMD EPYC)."]}